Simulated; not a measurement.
{"formula": "VMoF6", "space_group": "R-3", "property": "relaxed structure and formation energy", "method": {"name": "r²SCAN+U (U = 1 eV on V and 2.7 eV on Mo)", "program": "dft", "known_error": "On oxides and halides with a U in our tests, it missed measured formation enthalpies by 0.03 eV per atom and volumes by 1% on average. Its competing phases and elements may have used one too. Put on one zero, their energies agreed within 0.13 meV per atom in nine of ten, but about one magnetic run in fifty ended in another state."}, "notes": ["A learned potential took the relaxation's first steps, and DFT finished it. No distortion of lower symmetry was looked for, except any that an order of spins or orbitals brings, so the crystal may be unstable against one.", "The hull is built from a list of measured and predicted phases of these elements, in the same method. Most of those were relaxed by a learned potential and then loosely by DFT, which in a few left the potential's cell as it was.", "The energies of the metals with a U, and of O₂, F₂ and Cl₂, each have a shift that is fitted to measured formation enthalpies.", "In our tests on fluorides of Cr and Co, the method favoured the metal's higher valence by about 0.2 eV per metal atom, which bears on the energy above the hull.", "The formation energy is relative to V's fitted energy, Mo's fitted energy and F₂'s fitted energy.", "Our list of phases has no other structure of this formula, so none was compared.", "The gap in r²SCAN+U may be too narrow, but a U on Mo or W can also open a gap in a crystal that is really a metal.", "r²SCAN+U can choose the wrong magnetic order, or give one to a crystal that really has none."], "caution": "Some of these results are doubtful; see the notes after them.", "structure": {"cell": {"a": 5.121, "c": 13.947}, "sites": [["V", "3a", 0, 0, 0], ["Mo", "3b", 0, 0, 0.5], ["F", "18f", 0.0134, 0.3718, 0.748]], "relaxed_in": "r²SCAN+U (U = 1 eV on V and 2.7 eV on Mo)", "before_relaxation": {"source": "a guess, made by putting other elements into another crystal's structure, and relaxing or resizing it with learned potentials", "space_group": "R-3", "cell": {"a": 5.096, "c": 13.891}, "sites": [["V", "3a", 0, 0, 0], ["Mo", "3b", 0, 0, 0.5], ["F", "18f", 0.0086, 0.368, 0.7484]]}}, "values": {"formation_energy_eV_per_atom": -2.998, "energy_above_hull_meV_per_atom": 0, "band_gap_eV": 1.61, "gap_is_direct": false, "least_direct_gap_eV": 1.72, "density_g_per_cm3": 4.1, "volume_Å3_per_atom": 13.2, "magnetic_order": "ferromagnetic", "kind_of_order_is_decided_in_this_method": true, "net_moment_μB_per_formula_unit": 5.0, "dimensions_of_bonding": 3, "is_polar": false, "nearest_neighbours_Å": {"V–F": 1.94, "Mo–F": 2.06}, "neighbours": {"V": "6 F at 1.94 Å [VF₆ octahedron]", "Mo": "6 F at 2.06 Å [MoF₆ octahedron]", "F": "1 V at 1.94 Å and 1 Mo at 2.06 Å (V–F–Mo 140°)"}, "shortest_distances_of_other_pairs_Å": {"V–Mo": 3.76}, "lowest_mixture_of_other_formulas": [{"formula": "MoF3", "space_group": "R-3c", "share_of_atoms": 0.5, "formation_energy_eV_per_atom": -2.795, "structure_is_from": "the Materials Project"}, {"formula": "VF3", "space_group": "R-3c", "share_of_atoms": 0.5, "formation_energy_eV_per_atom": -3.192}], "energy_above_that_mixture_meV_per_atom": -4}, "notes_on_the_results": {"notes": ["Through its 6 F, V shares corners with 6 Mo. Through its 6 F, Mo shares corners with 6 V.", "The relaxed crystal is itself among the listed phases, one built by analogy with a form of CrMoF₆.", "Occupations of the d shells' natural orbitals, out of 1 for each spin, with U = 2.7 eV on Mo and 1 eV on V: V, majority 0.99 × 2, 0.20 × 2, 0.14 and minority 0.17 × 2, 0.08, 0.06 × 2; Mo, majority 0.98 × 2, 0.97, 0.23 × 2 and minority 0.19 × 2, 0.08 × 3.", "The electrons with a U may settle in several states, and this is the lowest that a search found in this cell.", "The band gap is indirect, from a point near k = (0.01, 0.11, 0.3) to the zone-boundary point k = (0.5, 0, 0.5). Both edges of the gap belong to the majority spin. The least direct gap within one spin lies at a point near k = (0.46, −0.38, 1.19). Here k is in the reciprocal axes of the conventional cell."]}, "run_times": {"relaxation_and_ground_state": ["The learned potential PET-OMat, first guess at the structure, which DFT may not use (8 atoms): 11 s on 4 vCPUs (Intel Xeon).", "r²SCAN+U single point, 11 runs (spin-polarised): from 6 s (8 atoms, 4×4×4 k-mesh, light settings) to 21 s (32 atoms, 16 k-points, light settings) on 4 vCPUs (AMD EPYC), summing to 2.0 min.", "r²SCAN+U single point, 6 runs (spin-polarised): from 9 s (8 atoms, 8×8×8 k-mesh) to 56 s (32 atoms, 128 k-points) on 16 vCPUs (AMD EPYC), summing to 2.5 min.", "r²SCAN+U search for the lowest filling of the orbitals, 2 runs (8 atoms, spin-polarised, light settings): 5 s (3×3×3 k-mesh) and 22 s (25 k-points) on 4 vCPUs (AMD EPYC).", "r²SCAN+U relaxation (8 atoms, 98 k-points, spin-polarised, 7 steps): 14 s on 4 vCPUs (AMD EPYC).", "r²SCAN+U relaxation, 2 runs (spin-polarised, 5 steps): 14 s (16 atoms, 48 k-points) and 4.2 min (32 atoms, 128 k-points) on 16 vCPUs (AMD EPYC).", "r²SCAN+U single point (8 atoms, 4×4×4 k-mesh, light settings): 14 s on 4 vCPUs (AMD EPYC).", "r²SCAN+U single point with band energies, 3 runs (8 atoms, 8×8×8 k-mesh, spin-polarised): from 9 s (bands at 30 k-points) to 12 s (bands at 92 k-points) on 16 vCPUs (AMD EPYC), summing to 31 s.", "Together these used 2.2 vCPU-hours."]}}